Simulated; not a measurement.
{"formula": "Cu3Bi", "space_group": "P-3m1", "property": "optical response and colour of a metal", "method": {"name": "r²SCAN+rVV10", "program": "dft", "known_error": "In our tests on 21 metals, its reflectance near 633 nm missed the measured one by 4 percentage points in the median, but by 19 to 28 in copper, TiN and AuAl₂, and in an earlier test by 38 in VN."}, "notes": ["The spectrum is that of independent particles, without local fields or spin–orbit coupling. The free electrons' damping isn't calculated, but taken as 0.1 eV. The transitions between bands are smeared by 0.1 eV, and their lifetimes, which would smooth peaks and dips, are left out.", "A reflectance is a flat surface's at normal incidence, and the colour is that of its mirror reflection in daylight. They and ε are means over polarisations. The film is free-standing and has that mean ε, and the sunlight is AM1.5G. The sphere is far smaller than the wavelength, and a value for a range is a mean over photon energy.", "r²SCAN+rVV10 puts the filled d bands of Cu too high, so any transitions from them begin too low, in a true metal by some tenths of an eV. Local fields would change ε most for light polarised perpendicular to its layers.", "The lowest plasmon is taken as the first energy at which ε₁ rises through zero with an ε₂ under 2, or under 5 if that zero is sharp. The strongest peak of energy loss can lie far higher. Over 8 eV ε₁ often grazes zero, so the plasmon can be many eV wide, and another zero could have counted. Its energy hasn't been tested against measurement."], "structure": {"cell": {"a": 4.053, "c": 9.457}, "sites": [["Cu", "2c", 0, 0, 0.1303], ["Cu", "2d", "1/3", "2/3", 0.0515], ["Cu", "2d", "1/3", "2/3", 0.7962], ["Bi", "2d", "1/3", "2/3", 0.3479]], "relaxed_in": "r²SCAN+rVV10", "starting_structure": "a guess, made by putting other elements into another crystal's structure, and relaxing or resizing it with learned potentials"}, "values": {"unscreened_plasma_energy_of_free_electrons_eV": 6.29, "least_unscreened_plasma_energy_over_polarisations_eV": 5.91, "polarisation_of_plasmon_and_onset": "none, as they are those of the mean ε", "lowest_plasmon_eV": 13.57, "interband_onset_eV": null, "reflectance_percent": {"450 nm": 56, "550 nm": 66, "633 nm": 76, "650 nm": 77}, "permittivity_at_633_nm": {"ε1": -16, "ε2": 13}, "interband_ε2": {"0.5 eV": 69, "0.75 eV": 35, "1 eV": 32, "1.25 eV": 29, "1.5 eV": 29, "2 eV": 11, "3 eV": 8.2, "5 eV": 6.7}, "plasmonic_quality_−ε1/ε2_at_633_nm": 1.3, "colour_CIELAB": {"L*": 85, "a*": 3, "b*": 11, "C*": 11}, "sunlight_absorbed_by_an_opaque_piece_percent": 29, "daylight_through_a_10_nm_film_percent": 33, "width_of_hyperbolic_range_eV": 0.0, "absorption_of_a_small_sphere_in_water_um2_per_um3": {"400 to 700 nm": 23, "700 to 1350 nm": 3.6}, "mean_interband_ε2_from_800_to_2500_nm": 35}, "ground_state": {"method": "r²SCAN+rVV10", "program": "dft", "energy_above_hull_meV_per_atom": 113, "magnetic_order": "none"}, "notes_on_the_results": {"notes": ["The free electrons' plasma energy is 6.29 eV (6.5 across c and 5.9 along c). With the transitions between bands, the lowest plasmon lies at 13.57 eV, where the mean ε₁ rises through zero and ε₂, with the free electrons' part, is 1.0.", "The mean ε₂ of the transitions between bands is already over 1 at 0.3 eV, the lowest energy that is looked at, so no onset is given. A clear window, in which it stays under 1 just above the plasmon, is looked for only where the plasmon lies under 5 eV.", "The absorption of a small sphere of it in water has no strong, clear peak between 0.5 and 5 eV, but rises to 71 μm² per μm³ by 5 eV. The sphere's plasmon needs ε₁ near −3.5 and a small ε₂."]}, "run_times": {"this_property": ["r²SCAN+rVV10 single point with independent-particle optics (8 atoms, 540 k-points, 116 bands, k·p interpolation between the k-points): 84 s on 4 vCPUs (Intel Xeon)."]}}